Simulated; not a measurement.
{"step": "SiH2I2* → SiHI2* + H*", "covered_by": "PF3*, 5 in the cell, or 3.7 a nm²", "face": "Mo₃Si(110)", "about": "Part of a network of reactions for the thermal atomic layer deposition of Mo3Si on itself. The slab was cut from the crystal at rev-vdW-DF2's lattice (a = 4.891 Å), and is 6.7 Å thick, with its lowest 44% of atoms held and Si outermost. In rev-vdW-DF2 it had the lowest surface energy of 15 endings of 5 low-index faces that aren't polar, each in its smallest cell, at chemical potentials midway between those of the film's equilibria with its two neighbouring solids. In rev-vdW-DF2's tests of this slab with Cl, CO and an adatom, a finer k-mesh than the energies' moved an energy of adsorption by up to 0.008 eV (0.5%), a wider cell (where the site was the same) by 0.005 eV (0.3%), and more held layers by 0.05 eV (3.1%), where the percentages are of those energies' mean size.", "method": "Plane-wave PAW DFT in our DFT code. rev-vdW-DF2 made the structures and vibrations, from starts that learned potentials proposed, and r²SCAN+rVV10, optB88-vdW and RPBE are single points on those structures. optB88-vdW is close kin to rev-vdW-DF2, so their agreement shows little. RPBE has no dispersion, so it binds large fragments too weakly, to the slab and to each other. A star marks what is adsorbed. Energies are electronic, with no zero-point energy unless they say so. PET-MAD ran with D3 dispersion. The slab is Mo48Si24, with its lowest 32 atoms held, in a cell of 1.35 nm² by 22.5 Å, with a dipole correction. Its k-mesh is 2×2 shifted for structures and 3×3 shifted for energies, which are extrapolated from a Gaussian smearing of 0.2 eV. Each energy had a search for lower electronic states. rev-vdW-DF2's also tested for a magnet, and the other methods have spin only where it found one. In a bond or a structure the slab's atoms are marked (s) and the layer's (l), and z is from the slab's highest atom under the layer alone. Atoms count as bonded within 1.22 times the sum of their covalent radii plus 0.1 Å, and hollows of different stacking aren't told apart. Wavenumbers are with the slab held still, so by the reduced mass the stretch of a bond to one of its atoms is too low, by up to about half where that atom is much the lighter. The layer is held still too, so the stretch of a heavy atom's bond to one of its light atoms can be several times too low. The layer's copies are spectators, and whatever the equation names is added to them. Every structure has that same count, which stay whole on the slab but are arranged anew, and its energy is taken against the layer alone, as its own search arranged it, which needn't be the lowest way. What is added can squeeze the spectators into the rest of a small cell, which can cost more than on a wide face at this coverage. Only a metal atom that is added, bare or in a complex, may bond to spectators, and not if one of its ligands is their like. Any other bond to one counts as another species, and so as another step. Whether such a layer would form, or last at a process's temperature, isn't tested here. Each reactant and product is at its lowest found, in a cell of its own with the whole layer. But SiH2I2* was sought by landing the free molecule, so a lower form may lie behind a barrier. A path may pass through such a form, and the values still count from the given one.", "the_layer_alone_in_rev-vdW-DF2": {"copies_by_their_bonds": {"P to 1 Mo": 5}}, "search": "The learned potential PET-MAD began 18 scans and 40 guesses with the bonds half made, tried tops in 64 further arrangements of the spectators, and refined the lowest. DFT tried 3 of its lowest paths, and a lower one may exist. Moves between sites, of the spectators too, are taken to be faster than the step.", "known_errors": ["Against 15 barriers of small molecules on Ru, Rh, Ir and NiAl, derived from measurements (three are those of functionals that match molecular beams, one of them RPBE), the mean absolute error was 0.41 eV (46% of the mean size) in rev-vdW-DF2, 0.50 (55%) in r²SCAN+rVV10, 0.35 (39%) in optB88-vdW and 0.16 (18%) in RPBE. On average rev-vdW-DF2 put the 7 from the gas 0.56 eV (77%) too low, the 5 splittings on the surface 0.29 eV (31%) too low and the 3 recombinations 0.28 eV (22%) too high. In rev-vdW-DF2, 29 differences between them of over 0.2 eV (0.87 on average) were 58% off, and 86% had the right sign. So rev-vdW-DF2 missed our pass mark (0.2 eV and 25%, with differences under 50% off and 85% right in sign). RPBE met it. Trends between faces are barely tested. No measured case had a halogen, a precursor or a large ligand, or was on Mo or a silicide.", "That check is of clean faces. Among spectators only two values were checked, water's binding among O on Ru and CO's barrier to burning among O on Rh (with 0.44 of a layer, against the measured 0.5), and the mean absolute error was 0.18 eV (20% of the mean size) in rev-vdW-DF2, 0.33 (37%) in r²SCAN+rVV10, 0.18 (21%) in optB88-vdW and 0.27 (30%) in RPBE. These are too few for a pass.", "A lower arrangement may exist. A fragment that is no step's reactant has seldom had such a start.", "Of 161 random states and tops on covered faces, a search twice as long from another seed found one lower by over 0.1 eV for 29 (18%), by 1.12 eV at most, and only a higher one for 25. It found one for 1 of the 2 that had none.", "In 14 random cases with no spin in the narrower cells, VASP's r²SCAN+rVV10 gave the saddles' heights over their two ends within 0.008 eV of this program's on average (1.0% of their mean size), and 0.04 eV at worst."], "outcome": "The top is a saddle that was converged on DFT's forces, with a negative curvature along its mode. DFT relaxations from its two sides gave the structures before and after it. Those could stop at 0.05 eV/Å, so either may be a shelf and no true minimum. The saddle's mode hardly changes the reacting Si–H distance, so it's mainly another motion, such as a turn, a slide or an approach to the slab.", "top_above_the_reactants_eV": {"covered": {"rev-vdW-DF2": 0.0, "r²SCAN+rVV10": 0.01, "optB88-vdW": 0.01, "RPBE": -0.01, "range": "0.02 eV, of values near zero (0.01 eV without RPBE)"}, "clean": {"rev-vdW-DF2": 0.1, "r²SCAN+rVV10": 0.14, "optB88-vdW": 0.1, "RPBE": 0.1}}, "top_above_the_free_molecule_eV": {"covered": {"rev-vdW-DF2": -0.97, "r²SCAN+rVV10": -0.96, "optB88-vdW": -0.96, "RPBE": 1.04, "range": "2.01 eV, 205% of their mean size (0.01 eV without RPBE)", "signs": "differ, but only by RPBE's"}, "clean": {"rev-vdW-DF2": -1.77, "r²SCAN+rVV10": -1.82, "optB88-vdW": -1.64, "RPBE": -0.81}}, "top_above_the_products_eV": {"covered": {"rev-vdW-DF2": 0.34, "r²SCAN+rVV10": 0.33, "optB88-vdW": 0.43, "RPBE": 0.44, "range": "0.11 eV, 29% of their mean size (0.10 eV without RPBE)"}, "clean": {"rev-vdW-DF2": 0.31, "r²SCAN+rVV10": 0.22, "optB88-vdW": 0.34, "RPBE": 0.01}}, "reaction_energy_eV": {"covered": {"rev-vdW-DF2": -0.33, "r²SCAN+rVV10": -0.32, "optB88-vdW": -0.41, "RPBE": -0.44, "range": "0.12 eV, 32% of their mean size (0.09 eV without RPBE)", "signs": "agree"}, "clean": {"rev-vdW-DF2": -0.21, "r²SCAN+rVV10": -0.08, "optB88-vdW": -0.24, "RPBE": 0.09}}, "rise_of_the_top_from_the_clean_face_eV": {"rev-vdW-DF2": 0.8, "r²SCAN+rVV10": 0.86, "optB88-vdW": 0.69, "RPBE": 1.85, "range": "1.16 eV, 110% of their mean size (0.17 eV without RPBE)", "signs": "agree"}, "entrance": "PET-MAD pressed the molecule through the layer onto the slab and lifted it off in several ways, and DFT relaxed only the highest point of the lowest one or two, with the height of its centre held and springs that keep its bonds from stretching far, which can raise it. A point whose layer then moved by over 0.8 Å is passed over, so the easiest way in may be lower. It lay 4.8 Å from the slab, and at -0.29 eV against the free molecule in rev-vdW-DF2. So no clear barrier over the gas was seen, but the potential may hide one further in.", "rates": {"about": "By transition-state theory, at kT/h over the highest in free energy of the top and the two sides, with no tunnelling, diffusion or count of equivalent paths. Where two fragments meet, a constant is per site, and is to be multiplied by both coverages. The adsorbate's atoms vibrate harmonically on a rigid slab, with imaginary modes and those under 50 cm⁻¹ raised to that, which understates the entropy of what is loosely bound. They leave out the layer's own vibrations and the entropy of its arrangements.", "°C": [200, 300, 400], "forward": {"rev-vdW-DF2_zero_point_change_to_the_top_eV": -0.01, "rev-vdW-DF2_prefactor_over_the_top_at_300_°C_per_s": "1.8e+12", "log10_rate_constant_per_s": {"rev-vdW-DF2": [12.3, 12.3, 12.3], "r²SCAN+rVV10": [12.3, 12.3, 12.3], "optB88-vdW": [12.2, 12.2, 12.2], "RPBE": [12.4, 12.4, 12.4], "range": [0.2, 0.2, 0.2], "range_without_RPBE": [0.1, 0.1, 0.1]}}, "backward": {"rev-vdW-DF2_zero_point_change_to_the_top_eV": 0.0, "rev-vdW-DF2_prefactor_over_the_top_at_300_°C_per_s": "1.6e+12", "log10_rate_constant_per_s": {"rev-vdW-DF2": [8.6, 9.2, 9.7], "r²SCAN+rVV10": [8.7, 9.3, 9.8], "optB88-vdW": [7.6, 8.5, 9.0], "RPBE": [7.5, 8.3, 8.9], "range": [1.2, 1.0, 0.9], "range_without_RPBE": [1.1, 0.8, 0.8]}}, "from_the_gas": {"about": "Of an ideal gas that is trapped at every collision, and then either leaves or takes this step, on 15 sites a nm². It assumes a free way to where the path begins, which may be a ready hole in the layer, so the real chance may be orders of magnitude lower.", "collisions_per_site_and_s_at_10_Pa": [4800.0, 4400.0, 4000.0], "log10_chance_per_collision_if_the_way_in_is_free": {"rev-vdW-DF2": [0.0, 0.0, 0.0], "r²SCAN+rVV10": [0.0, 0.0, 0.0], "optB88-vdW": [0.0, 0.0, 0.0], "RPBE": [-16.5, -14.5, -13.0], "range": [16.5, 14.5, 13.0], "range_without_RPBE": [0.0, 0.0, 0.0]}}}, "in_rev-vdW-DF2": {"apart": {"SiH2I2*": "I to 1 Mo (×2); Si to 1 Mo and 1 Si; H to 1 Mo", "H*": "H to 1 Mo", "SiHI2*": "I to 1 Mo and 1 Si; Si to 1 Mo"}, "along_the_path": {"before": {"eV_against_the_top_on_the_structures_mesh": 0.0, "parting_Si2–H4_Å": 1.66, "bonded": "I to 1 Mo (×2); Si to 1 Mo and 1 Si; H to 1 Mo"}, "top": {"eV_against_the_top_on_the_structures_mesh": 0.0, "parting_Si2–H4_Å": 1.69, "bonded": "I to 1 Mo (×2); Si to 1 Mo and 1 Si; H to 1 Mo"}, "after": {"eV_against_the_top_on_the_structures_mesh": -0.18, "parting_Si2–H4_Å": 2.15, "bonded": "I to 1 Mo (×2); Si to 1 Mo and 1 Si; H to 1 Mo and 1 Si"}}, "at_the_top": {"bonds_to_the_slab_Å": {"I1–Mo(s)": [2.89], "Si2–Si(s)": [2.46], "Si2–Mo(s)": [2.69], "H4–Mo(s)": [1.8], "I5–Mo(s)": [2.89]}, "own_bonds_Å": {"I1–Si2": 2.7, "Si2–H3": 1.5, "Si2–H4": 1.69, "Si2–I5": 2.68}, "bader_charge_e": -0.31, "bader_charges_e": {"I1": -0.29, "Si2": 1.39, "H3": -0.59, "H4": -0.52, "I5": -0.3}, "work_function_eV": {"the_layer_alone": 5.36, "with_it": 5.09}, "wavenumbers_cm-1": "21i 63 70 73 92 99 149 221 233 276 632 704 1178 1620 2083", "to_the_nearest_spectators_Å": ["I1–F(l) 3.19", "I5–F(l) 3.34", "I1–F(l) 3.77"], "structure_Å": "I1 0.00 0.00 2.35; Si2 -2.63 0.46 1.96; H3 -2.96 -0.12 3.30; H4 -3.82 -0.55 1.34; I5 -4.00 2.73 2.37; Mo(s) -0.17 -0.28 -0.52; Mo(s) -3.41 -0.54 -0.41; Si(s) -1.85 1.64 -0.05; Mo(s) -4.22 2.59 -0.51; F(l) 2.93 1.26 2.40; F(l) -0.71 3.27 2.12; F(l) 3.42 -1.55 2.73"}}, "notes": ["In RPBE the reactant lies above the free molecule at this structure, so barriers and rates from that state mean little there."], "doubts": ["Some of these results are doubtful; see the notes after them."], "notes_on_the_results": {"doubts": ["In rev-vdW-DF2 2 of 5 starts of SiH2I2* on the clean face didn't stay as they were. The lowest of those became SiHI2* + H*, 0.04 eV below the given state, which may be short-lived.", "On PET-MAD 36 of 112 starts of SiH2I2* on the clean face broke up, so it may split as it lands. Its state is only the lowest that stayed whole.", "In rev-vdW-DF2 2 of 3 starts of SiHI2* didn't stay as they were. The lowest of those became SiI2* + H*, 0.13 eV below the given state, which may be short-lived.", "In rev-vdW-DF2 1 of 5 starts of SiHI2* on the clean face didn't stay as they were. The lowest of those became SiI2* + H*, 0.47 eV above the given state, which may be short-lived."]}, "run_times": ["a search for a fragment's layers with the learned potential PET-MAD (120 atoms): 2,661 s on 16 vCPUs (AMD EPYC).", "anneals by molecular dynamics, and relaxations with a learned potential, and not DFT (92 atoms): 115 s on one shared H100.", "relaxations with a learned potential, and not DFT (92 atoms): 2 s on one shared H100.", "rev-vdW-DF2 relaxation of a slab in our DFT code, 5 runs (92 atoms): 112 to 148 s each on 16 vCPUs (AMD EPYC, Intel Xeon).", "rev-vdW-DF2 single point on a slab in our DFT code, with a search for lower electronic states, 3 runs (92 to 97 atoms): 21 to 683 s each on 16 vCPUs (AMD EPYC, Intel Xeon).", "a search for a fragment's poses with the learned potential PET-MAD (77 atoms): 943 s on 16 vCPUs (AMD EPYC).", "a search for a step's saddles with the learned potential PET-MAD, 2 runs (77 to 97 atoms): 1,110 to 2,149 s each on 16 vCPUs (AMD EPYC).", "a search for a fragment's poses among spectators with the learned potential PET-MAD (97 atoms): 892 s on 16 vCPUs (Intel Xeon).", "rev-vdW-DF2 search for a saddle and its ends in our DFT code, with the learned potential PET-MAD choosing the steps (97 atoms): 642 s on 16 vCPUs (Intel Xeon).", "r²SCAN+rVV10 single point on a slab in our DFT code, with a search for lower electronic states, 2 runs (92 to 97 atoms): 176 to 239 s each on 16 vCPUs (AMD EPYC).", "optB88-vdW single point on a slab in our DFT code, with a search for lower electronic states, 2 runs (92 to 97 atoms): 51 to 75 s each on 16 vCPUs (AMD EPYC).", "RPBE single point on a slab in our DFT code, with a search for lower electronic states, 2 runs (92 to 97 atoms): 72 to 115 s each on 16 vCPUs (AMD EPYC, Intel Xeon).", "rev-vdW-DF2 force constants of an adsorbate by finite differences in our DFT code (97 atoms): 964 s on 16 vCPUs (Intel Xeon)."]}